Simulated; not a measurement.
{"formula": "RhZnAl2", "space_group": "I-4m2", "property": "plasma frequency and Fermi velocity", "method": {"name": "r²SCAN", "program": "The DFT code and BoltzTraP2 26.3.1", "known_error": "In our tests on 28 metals, its plasma frequencies missed the measured ones by 13% in the median and were mostly too high, most of all in the magnets Fe and FeSn, at 1.7 and 2.6 times the measured."}, "notes": ["BoltzTraP2 interpolated the bands from 330 irreducible k-points. The sums over the Fermi surface are at 300 K, without spin–orbit coupling. The plasma frequency is Drude's, unscreened. All electrons are taken to have one mean free path λ, which isn't calculated. Correlations that make electrons heavier are left out."], "values": {"plasma_frequency_eV": 5.84, "rms_fermi_velocity_1e5_m_per_s": 8.41, "resistivity_times_mean_free_path_1e-16_ohm_m2": 13.1, "lowest_plasma_frequency_eV": 4.83, "highest_plasma_frequency_eV": 6.29, "resistivity_times_mean_free_path_along_best_axis_1e-16_ohm_m2": 11.7, "resistivity_times_mean_free_path_along_worst_axis_1e-16_ohm_m2": 16.9}, "structure": {"cell": {"a": 3.752, "c": 7.879}, "sites": [["Rh", "2a", 0, 0, 0], ["Zn", "2c", 0, 0.5, 0.25], ["Al", "2b", 0, 0, 0.5], ["Al", "2d", 0, 0.5, 0.75]], "relaxed_in": "r²SCAN", "starting_structure": "a calculated one from the Alexandria database"}, "ground_state": {"method": "r²SCAN", "program": "dft", "energy_above_hull_meV_per_atom": 86, "magnetic_order": "none"}, "notes_on_the_results": {"notes": ["The plasma frequency is 6.29 eV in the ab plane and 4.83 along c, with a root mean square of 5.84. On their own k-mesh, these sums have 0.26 states per eV and atom at the Fermi level.", "The resistivity times λ is 11.7 × 10⁻¹⁶ Ω m² in the ab plane and 16.9 along c, with a harmonic mean of 13.1."]}, "run_times": {"this_property": ["r²SCAN single point with band energies, 3 runs (4 atoms, 864 k-points): from 13 s (bands at 163 k-points) to 16 s (bands at 320 k-points) on 4 vCPUs (Intel Xeon), summing to 45 s.", "BoltzTraP2, band interpolation and Boltzmann transport, 2 runs (4 atoms, 2 bands): 6 s (163 irreducible k-points) and 6 s (330 irreducible k-points) on 4 vCPUs (AMD EPYC).", "Together these used 3.8 vCPU-minutes."]}}